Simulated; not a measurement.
{"formula": "Ca2InNbO6", "space_group": "P2_1/c", "property": "relaxed structure and formation energy", "method": {"name": "r²SCAN", "program": "dft", "known_error": "On oxides and halides in our tests, it missed measured formation enthalpies by 0.07 eV per atom and volumes by 1% on average. Its competing phases and elements may have used one too. Put on one zero, their energies agreed within 0.13 meV per atom in nine of ten, but about one magnetic run in fifty ended in another state."}, "notes": ["A learned potential took the relaxation's first steps, and DFT finished it. No distortion of lower symmetry was looked for, except any that an order of spins or orbitals brings, so the crystal may be unstable against one.", "The hull is built from a list of measured and predicted phases of these elements, in the same method. Most of those were relaxed by a learned potential and then loosely by DFT, which in a few left the potential's cell as it was.", "In our tests the cohesive energies of 22 transition metals missed by 0.4 eV per atom on average, and a compound carries its elements' errors in proportion.", "A label such as O1 counts that element's sites, in the structure's order.", "The formation energy is relative to fcc Ca, tetragonal In, bcc Nb and O₂ molecules.", "In a wide-gap oxide of Ti, V, Nb, Ta, Mo or W, the gap in r²SCAN is typically 0 to 15% below the measured edge of absorption, by our tests."], "values": {"formation_energy_eV_per_atom": -2.902, "energy_above_hull_meV_per_atom": 0, "cohesive_energy_eV_per_atom": 5.91, "band_gap_eV": 4.04, "gap_is_direct": false, "least_direct_gap_eV": 4.24, "density_g_per_cm3": 5.11, "volume_Å3_per_atom": 12.48, "magnetic_order": "none", "dimensions_of_bonding": 3, "is_polar": false, "nearest_neighbours_Å": {"Nb–O": 1.98, "In–O": 2.15, "Ca–O": 2.32}, "neighbours": {"Ca": "8 O at 2.32 to 2.86 Å [1 more O at 3.31 Å]", "In": "6 O (2 at 2.15, 2 at 2.16 and 2 at 2.17 Å) [InO₆ octahedron, angles 87 to 93°]", "Nb": "6 O (2 at 1.98, 2 at 1.99 and 2 at 2.00 Å) [NbO₆ octahedron]", "O1": "1 Nb at 1.98 Å, 1 In at 2.15 Å and 3 Ca (1 at 2.35, 1 at 2.65 and 1 at 2.77 Å)", "O2": "1 Nb at 2.00 Å, 1 In at 2.17 Å and 3 Ca (1 at 2.36, 1 at 2.59 and 1 at 2.86 Å)", "O3": "1 Nb at 1.99 Å, 1 In at 2.16 Å and 2 Ca at 2.32 and 2.41 Å"}, "shortest_distances_of_other_pairs_Å": {"Ca–In": 3.21, "Ca–Nb": 3.24, "Ca–Ca": 3.86, "In–Nb": 3.96}, "lowest_mixture_of_other_formulas": [{"formula": "Ca4Nb2O9", "space_group": "P2_1/c", "share_of_atoms": 0.75, "formation_energy_eV_per_atom": -3.243, "structure_is_from": "the Materials Project"}, {"formula": "In2O3", "space_group": "Ia-3", "share_of_atoms": 0.25, "formation_energy_eV_per_atom": -1.851, "structure_is_from": "the Materials Project"}], "energy_above_that_mixture_meV_per_atom": -7}, "measured": ["Measured: volume 12.52 Å³/atom (diffraction)."], "structure": {"cell": {"a": 5.512, "b": 5.722, "c": 9.634, "beta": 124.74}, "sites": [["Ca", "4e", 0.2327, 0.0552, 0.7473], ["In", "2a", 0, 0, 0], ["Nb", "2d", 0.5, 0, 0.5], ["O", "4e", 0.1564, 0.1897, 0.4486], ["O", "4e", 0.2547, 0.7123, 0.4403], ["O", "4e", 0.3669, 0.0407, 0.2609]], "relaxed_in": "r²SCAN", "before_relaxation": {"source": "a calculated one from the Open Quantum Materials Database", "space_group": "P2_1/c", "cell": {"a": 5.564, "b": 5.722, "c": 9.693, "beta": 124.92}, "sites": [["Ca", "4e", 0.2387, 0.0474, 0.7476], ["In", "2a", 0, 0, 0], ["Nb", "2d", 0.5, 0, 0.5], ["O", "4e", 0.1543, 0.1889, 0.4493], ["O", "4e", 0.258, 0.7083, 0.4421], ["O", "4e", 0.364, 0.0437, 0.2591]]}}, "notes_on_the_results": {"notes": ["Through its 8 O, Ca shares faces with 1 In and 1 Nb, edges with 4 Ca, 2 In and 2 Nb, and corners with 6 Ca, 1 In and 1 Nb. Through its 6 O, In shares faces with 2 Ca, edges with 4 Ca, and corners with 2 Ca and 6 Nb. Through its 6 O, Nb shares faces with 2 Ca, edges with 4 Ca, and corners with 2 Ca and 6 In.", "Learned potentials relaxed some other structures of this formula and put them higher, and DFT didn't calculate them. The nearest is in space group Fm-3m, and is estimated to lie about 185 meV per atom higher.", "The relaxed crystal is itself among the listed phases, one from the Materials Project, and the Materials Project or the COD lists a sample in its space group.", "No moments survive from a start with parallel spins.", "The band gap is indirect, from a point near k = (0.26, 0.32, −0.37) to Γ. The least direct gap lies at a point near k = (0.06, 0, −0.13). Here k is in the reciprocal axes of the conventional cell."]}, "run_times": {"relaxation_and_ground_state": ["The learned potential PET-MAD, first guess at the structure, which DFT may not use (20 atoms): 14 s on 4 vCPUs (AMD EPYC).", "r²SCAN single point (20 atoms, 36 k-points, spin-polarised): 16 s on 4 vCPUs (AMD EPYC).", "r²SCAN single point (20 atoms, 150 k-points): 10 s on 16 vCPUs (AMD EPYC).", "r²SCAN relaxation (20 atoms, 36 k-points, 4 steps): 8 s on 16 vCPUs (AMD EPYC).", "r²SCAN single point with band energies (20 atoms, 36 k-points, bands at 92 k-points): 12 s on 16 vCPUs (AMD EPYC).", "r²SCAN single point with band energies, 2 runs (20 atoms, 36 k-points, bands at 27 k-points): 17 s each on 4 vCPUs (AMD EPYC).", "Together these used 12 vCPU-minutes."]}}